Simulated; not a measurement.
{"material": "amorphous Ga₃₈Bi₃₆Te₂₆ oxide", "nominal_atomic_percent": {"Bi": 13.69, "Ga": 14.45, "O": 61.98, "Te": 9.89}, "how_its_cells_were_made": "The learned potential PET-MAD-S 1.6 cooled 6 melts of about 100 atoms (starting temperature 3400 to 4200 K) at 74 to 93 K/ps, with its pressure corrected to DFT's, to 45% of their starting temperature, and then to 300 K in a few ps. VASP, in r²SCAN+rVV10 without spin, then relaxed each glass's atoms and volume at 0 K. Springs kept the hot anions from pairing. So fast a quench leaves more disorder than a real glass has, and the composition may really crystallise or unmix.", "cell": "Number 1 of 6. One cell's values scatter about the glass's.", "atoms_in_the_cell": {"Bi": 14, "Ga": 14, "O": 62, "Te": 10}, "structure": {"method": "A learned potential's quench, last relaxed in r²SCAN+rVV10 by our DFT code.", "cubic_cell_side_angstrom": 11.608, "positions_angstrom": {"Bi": [[3.74, 3.85, 5.56], [0.27, 10.59, 4.46], [11.48, 9.56, 8.82], [2.92, 9.67, 6.69], [5.75, 8.4, 0.01], [4.29, 9.63, 2.86], [9.22, 10.47, 0.05], [6.53, 0.77, 2.31], [9.24, 6.91, 10.96], [3.91, 6.91, 8.94], [7.27, 4.16, 8.48], [9.83, 2.56, 11.13], [1.33, 7.12, 4.8], [5.84, 4.76, 0.13]], "Ga": [[7.56, 9.52, 3.6], [6.87, 1.75, 10.49], [0.76, 6.62, 8.83], [1.45, 3.13, 3.46], [2.89, 9.84, 10.8], [3.58, 0.66, 4.69], [8.85, 7.07, 7.63], [10.79, 4.74, 2.04], [9.9, 7.67, 3.68], [8.16, 0.91, 5.13], [0.83, 3.74, 8.36], [3.95, 3.2, 8.84], [8.88, 9.55, 6.32], [7.97, 6.18, 2.29]], "O": [[6.74, 4.9, 2.8], [7.36, 6.46, 0.59], [10.49, 8.79, 0.91], [9.83, 6.32, 2.27], [0.11, 2.31, 7.5], [7.83, 3.64, 10.43], [6.39, 10.03, 2.14], [4.58, 0.34, 3.17], [0.06, 5.31, 7.81], [8.24, 8.76, 10.83], [11.04, 7.62, 9.64], [2.88, 11.53, 10.15], [5.62, 2.36, 0.16], [6.1, 9.34, 4.81], [0.94, 10.38, 2.09], [2.6, 4.0, 7.93], [9.57, 3.73, 1.16], [9.93, 8.6, 7.5], [5.31, 4.34, 9.36], [0.85, 1.22, 3.24], [7.08, 1.92, 8.62], [8.01, 7.73, 3.29], [0.08, 8.26, 3.36], [7.66, 2.3, 3.67], [11.53, 4.19, 3.63], [0.98, 8.98, 5.77], [8.91, 4.64, 4.18], [4.59, 2.15, 7.48], [9.38, 9.35, 4.54], [8.44, 11.27, 6.58], [2.39, 10.85, 4.75], [5.53, 0.36, 10.24], [7.89, 11.39, 3.69], [2.61, 2.24, 4.87], [1.11, 9.48, 11.06], [5.12, 3.23, 4.04], [5.01, 6.55, 10.84], [8.92, 5.44, 6.76], [5.12, 8.56, 7.52], [9.67, 1.87, 5.72], [7.64, 8.11, 6.59], [10.13, 10.8, 9.83], [10.64, 6.58, 5.08], [1.4, 2.93, 1.52], [4.04, 8.74, 9.93], [11.28, 11.29, 6.75], [1.99, 6.09, 10.17], [0.57, 3.68, 10.25], [2.56, 4.65, 3.97], [3.89, 9.78, 0.77], [5.13, 7.57, 2.1], [3.29, 2.49, 10.37], [8.27, 1.08, 11.47], [6.64, 1.6, 5.95], [8.15, 6.35, 9.16], [3.73, 8.17, 5.37], [10.91, 0.96, 0.81], [0.41, 5.47, 0.79], [2.57, 7.25, 2.9], [4.47, 11.53, 6.13], [2.01, 7.75, 8.05], [3.91, 5.11, 1.42]], "Te": [[4.09, 6.13, 2.96], [10.23, 4.75, 5.51], [6.93, 3.87, 4.41], [1.77, 4.59, 11.45], [5.84, 0.7, 7.4], [5.73, 7.84, 5.91], [4.07, 1.0, 11.27], [1.07, 0.94, 1.38], [10.24, 1.11, 7.38], [0.72, 8.67, 1.24]]}}, "density": {"method": "The volume that VASP's r²SCAN+rVV10 gave after the learned potential's quench.", "known_error": "It was 4% from the measured density (root mean square) in 45 oxide glasses and dense films.", "g_per_cm3": 6.55}, "thermal_conductivity": {"method": "Calculated by the harmonic theory of Allen and Feldman, in r²SCAN+rVV10 without spin, by our plane-wave PAW DFT code. That relaxed the cell's atoms again at its volume, to 0.003 eV/Å, and found its force constants by perturbation theory, at 500 eV and Γ. They were interpolated to 4×4×4 wavevectors, with the long-ranged forces of the Born charges. A mode's diffusivity sums its couplings to the others by the heat flux, and we gave that sum's delta function a Gaussian's standard deviation of 0.89 meV, which is four spacings of the lower half of the modes. The modes have Bose–Einstein statistics, and the structure is frozen at every temperature. Anharmonicity, the long free paths of sound waves, any electrons' heat and a film's interfaces are left out.", "known_error": "It usually reads low, and it failed its check on films. For about 55 bulk oxide glasses at room temperature, it gave a median 0.8 of the measured value, and 0.65 to 1.1 for eight in ten. About a quarter of those were measured as diffusivities, which we multiplied by our own heat capacities. For 19 oxide and nitride films the median was 0.8 too, but that range was 0.5 to 1.6, and it predicted the changes between one laboratory's films no better than assuming none. In–Zn and In–Ga–Zn oxides read 0.45 to 0.75, and no oxide of Hf or Zr could be checked. Other temperatures are nearly unchecked, and the cold values can be much lower still, as Si₃N₄'s was at 100 K.", "at_300_k_w_per_m_k": 0.506, "along_x_y_and_z_at_300_k_w_per_m_k": [0.528, 0.529, 0.462], "by_temperature_w_per_m_k": {"100 K": 0.292, "150 K": 0.374, "200 K": 0.433, "250 K": 0.476, "300 K": 0.506, "400 K": 0.544, "500 K": 0.566, "600 K": 0.578}}, "dielectric_response": {"method": "Perturbation theory in r²SCAN+rVV10 by our DFT code, on a shifted 2×2×2 mesh, with the ions' part from the harmonic modes at Γ. One soft mode can dominate that part in a cell.", "known_error": "These weren't themselves checked against measurements. In 356 oxide cells both constants were a median 2% above those of a method in VASP, whose static constant erred by about 25% against measured oxides. That one was 1.6 to 1.8 times too high for five of nine films with much La or Zr, and only 0.4 to 0.6 of the four highest measured constants, those of Nb₂O₅, SrTa₂O₆, LaLuO₃ and a bismuth borate.", "electronic_dielectric_constant": 4.39, "static_dielectric_constant": 22.2, "mean_born_charges_e": {"Bi": 4.04, "Ga": 3.03, "O": -2.25, "Te": 4.03}}, "run_times": ["r²SCAN+rVV10 relaxation, perturbation theory with a field and Allen–Feldman sums in our DFT code (100 atoms): 753 s on 16 vCPUs (AMD EPYC)."]}